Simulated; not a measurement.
{"formula": "Sr4In2N", "space_group": "I4_1/amd", "property": "electric field gradients and quadrupole couplings", "method": {"name": "r²SCAN", "program": "dft", "known_error": "In our tests on 74 crystals, 83 quadrupole couplings of various elements lay typically 10% from the measured ones, and within 25% four times in five, though small ones can be far off."}, "notes": ["The gradients are for atoms at rest. Vzz is the tensor's principal value of largest size. A coupling is the size of eQVzz/h, for the isotope's tabulated quadrupole moment Q (Stone, IAEA, INDC(NDS)-0833, 2021). A site's number counts its element's sites in the structure's order.", "Spin–orbit coupling is left out, which can move the gradients at and beside In. In our tests it moved some heavy elements' by next to nothing, and Bi's in Bi₂Se₃ by over half."], "caution": "Some of these results are doubtful; see the notes after them.", "structure": {"origin_choice": 2, "cell": {"a": 5.237, "c": 30.694}, "sites": [["Sr", "8e", 0, 0.25, 0.1253], ["Sr", "8e", 0, 0.25, 0.793], ["In", "8e", 0, 0.25, 0.2835], ["N", "4a", 0, 0.75, 0.125]], "relaxed_in": "r²SCAN", "starting_structure": "a calculated one from the Materials Project"}, "values": {"sites": {"Sr1": {"Vzz_1e21_V_per_m2": -18.9, "asymmetry": 0.04, "isotope": "87Sr", "quadrupole_coupling_size_MHz": 139, "highest_NQR_line_MHz": 23.2}, "Sr2": {"Vzz_1e21_V_per_m2": -8.48, "asymmetry": 0.2, "isotope": "87Sr", "quadrupole_coupling_size_MHz": 62.6, "highest_NQR_line_MHz": 10.4}, "In": {"Vzz_1e21_V_per_m2": -5.91, "asymmetry": 0.35, "Vzz_axis": "at right angles to c", "isotope": "115In", "quadrupole_coupling_size_MHz": 110, "highest_NQR_line_MHz": 18.2}, "N": {"Vzz_1e21_V_per_m2": -0.67, "asymmetry": 0.0, "isotope": "14N", "quadrupole_coupling_size_MHz": 0.329, "highest_NQR_line_MHz": 0.247}}}, "ground_state": {"method": "r²SCAN", "program": "dft", "energy_above_hull_meV_per_atom": 0, "magnetic_order": "none"}, "notes_on_the_results": {"notes": ["By Löwdin's projections, In's p orbital along the axis of Vzz holds 0.87 electrons, and the two across it 0.72 each on average. These counts move charge from anions to cations, so they compare only between sites with like neighbours, and to about 0.03 electron. In our tests an imbalance of under 0.2 electron followed the gradient poorly.", "At Sr1, Sr2 and N, a coarser mesh of k-points may change the gradient by up to a quarter, or by 0.04 × 10²¹ V/m² where it is small."]}, "run_times": {"this_property": ["r²SCAN single point with electric field gradients (14 atoms, 576 k-points): 13 s on 16 vCPUs (AMD EPYC).", "r²SCAN single point with electric field gradients (14 atoms, 200 k-points): 20 s on 4 vCPUs (AMD EPYC).", "r²SCAN single point (14 atoms, 200 k-points, spin-polarised): 35 s on 16 vCPUs (AMD EPYC).", "Together these used 14 vCPU-minutes."]}}